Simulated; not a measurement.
{"formula": "MoO3", "space_group": "Pnma", "property": "the optical frequencies, with the atoms that move in each", "method": {"name": "lattice dynamics at Γ, starting from the crystal as relaxed in PBE", "program": "our DFT code", "run_in": "PBE", "as_run": ["Our DFT code calculated the vibrations at Γ by perturbation theory in PBE, for the relaxed crystal."], "in_general": "The harmonic frequencies at the zone centre of the primitive cell are calculated in the ground state's own method and magnetic order, for a metal or an insulator. They leave out the longitudinal shift, anharmonicity and the rest of the zone, so they can't show that a crystal is stable. Against 15 or more crystals' measurements, r²SCAN's and HSE06's highest frequency was typically 2 or 3% off, more if soft. Our DFT code gives the force constants, or VASP the forces on displaced atoms, from which our own scripts take them. The scripts impose the crystal's symmetry and the acoustic sum rule, and find the modes."}, "notes": ["Our DFT code calculated the vibrations at Γ by perturbation theory in PBE, for the relaxed crystal."], "caution": "Some of these results are doubtful; see the notes after them.", "structure": {"cell": {"a": 16.795, "b": 3.68, "c": 3.94}, "sites": [["Mo", "4c", 0.0901, 0.25, 0.0728], ["O", "4c", 0.0771, 0.25, 0.5154], ["O", "4c", 0.1896, 0.25, 0.0319], ["O", "4c", 0.443, 0.25, 0.4974]], "relaxed_in": "PBE", "starting_structure": "a measured one from the Crystallography Open Database"}, "values": {"lowest_optical_vibration_at_Γ_in_cm⁻¹": 15, "highest_vibration_at_Γ_without_the_longitudinal_shift_in_cm⁻¹": 1024}, "notes_on_the_results": {"notes": ["Optical vibrations at Γ in cm⁻¹, each with the element that has the largest share of its kinetic energy: 15 (67% Mo), 16 (67% Mo), 17 (67% Mo), 66 (70% Mo), 68 (71% Mo), 94 (73% Mo), 96 (75% Mo), 106 (69% Mo), 106 (70% Mo), 178 (100% O), 183 (100% O), 194 (94% O), 199 (96% O), 212 (97% O), 215 (97% O), 222 (98% O), 225 (99% O), 258 (70% O), 261 (71% O), 270 (81% O), 272 (81% O), 323 (85% O), 323 (85% O), 323 (85% O), 325 (85% O), 338 (95% O), 340 (95% O), 347 (93% O), 348 (92% O), 415 (80% O), 441 (87% O), 441 (87% O), 445 (83% O), 514 (97% O), 514 (97% O), 603 (98% O), 603 (98% O), 749 (90% O), 754 (90% O), 754 (90% O), 755 (91% O), 987 (87% O), 1022 (85% O), 1022 (85% O), 1024 (85% O). In a polar crystal these are the transverse frequencies.", "The lowest frequency is too near zero to tell whether the crystal would distort, since for such a vibration a real one under 20 cm⁻¹ can't be told from an imaginary one.", "Each element's frequency in cm⁻¹, if one of its atoms moved in every primitive cell, all in step, with the other atoms held, as a root mean square over sites and directions: Mo 311 and O 494. That leaves out the forces between an atom and its own copies, the nearest 3.7 Å away, so an atom that moved alone could be far faster. The root mean square of all the frequencies at Γ, with the three acoustic ones as zero, is 455 cm⁻¹."], "on_the_method": {"caveats": ["The lowest frequency is too near zero to tell whether the crystal would distort, since for such a vibration a real one under 20 cm⁻¹ can't be told from an imaginary one."]}}, "run_times": {"this_calculation": ["Our DFT code, PBE DFPT Γ-point phonons with their ground state (16 atoms, 64 k-points): 79 s on 16 vCPUs (Intel Xeon)."]}}